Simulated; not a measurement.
{"formula": "SrMgNiH4", "space_group": "P2_13", "property": "Pockels effect", "method": {"name": "r²SCAN perturbation theory for χ⁽²⁾, the Raman tensors, the Born charges and the vibrations at Γ, in a clamped cell at 0 K and at low optical frequency", "program": "The DFT code, with our own scripts for combining those by Veithen, Gonze and Ghosez's formula", "known_error": "In our tests on ten bulk crystals with gaps over 1.5 eV in r²SCAN, a main entry was typically 16% from the measured one and 0.6 to 1.3 times it, but three or four times off against films of AlN and GaN, and other entries were rougher."}, "notes": ["r is in Voigt's notation, with x, y and z along a, b and c. Symmetry gives the entries that aren't listed, and all change sign in the inverted crystal.", "Each largest value is over all polarisations of the light and directions of the field. The field's sense, which isn't given, is the one that makes r positive, and its parts' signs follow that.", "A field E changes the refractive index n by −n³rE/2.", "A direction in square brackets is a lattice vector's.", "The remaining notes are on the crystal's structure and ground state.", "The gap in r²SCAN is typically 20 to 30% too narrow, by our tests."], "structure": {"cell": {"a": 6.873}, "sites": [["Sr", "4a", 0.337, 0.337, 0.337], ["Mg", "4a", 0.652, 0.652, 0.652], ["Ni", "4a", 0.0612, 0.0612, 0.0612], ["H", "4a", 0.9279, 0.9279, 0.9279], ["H", "12b", 0.0398, 0.5816, 0.2337]], "relaxed_in": "r²SCAN", "starting_structure": "a measured one, of the deuterated compound, from the Crystallography Open Database"}, "values": {"largest_r_pm_per_V": 3.53, "largest_n3r_pm_per_V": 56.5, "largest_n3r_over_the_permittivity_along_the_field_pm_per_V": 3.25, "of_the_largest_r": {"light_polarised": "along [111]", "field": "along [111]", "electrons_part_pm_per_V": 1.9, "ions_part_pm_per_V": 1.63, "clamped_permittivity_along_the_field": 17.4, "vibrations_that_give_most": [{"frequency_cm-1": 77, "part_pm_per_V": 1.49, "kinetic_energy": "83% on Sr and 11% on Ni"}, {"frequency_cm-1": 515, "part_pm_per_V": 0.78, "kinetic_energy": "98% on H"}, {"frequency_cm-1": 116, "part_pm_per_V": -0.52, "kinetic_energy": "82% on Sr and 12% on Ni"}]}, "r_pm_per_V": {"r41": -3.06}, "electrons_parts_pm_per_V": {"r41": -1.65}, "ions_parts_pm_per_V": {"r41": -1.41}, "refractive_index": 2.52}, "ground_state": {"method": "r²SCAN", "program": "dft", "energy_above_hull_meV_per_atom": 0, "magnetic_order": "none"}, "notes_on_the_results": {"notes": ["The electrons' response keeps r²SCAN's own gap, which is about 2.1 eV on its k-mesh, though a mesh can miss the band edges. The cell is clamped, as above its acoustic resonances, so the part that a piezoelectric strain adds is left out.", "The product n³r is largest for about the same light and field as r.", "The ratio of n³r to the clamped permittivity along the field is largest for about the same light and field as r."]}, "run_times": {"this_property": ["r²SCAN DFPT Raman tensors and χ⁽²⁾ with their ground state (28 atoms, 4×4×4 k-mesh, further k-points of its own for the field's response): 90 s on 16 vCPUs (AMD EPYC).", "r²SCAN DFPT Γ-point phonons, permittivity and Born charges with their ground state (28 atoms, 54 k-points, further k-points of its own for the field's response): 38 s on 16 vCPUs (AMD EPYC).", "Together these used 34 vCPU-minutes."]}}